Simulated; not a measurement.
{"formula": "Sr3Pt2P4", "space_group": "C2/m", "property": "orbital make-up of the electronic states", "method": {"name": "r²SCAN, with Löwdin's projections of the states", "program": "our DFT code", "known_error": "In our tests on 61 crystals, our DFT code and VASP agreed within 0.05 eV on a centre and 1 point on a share nine times in ten, but another choice of orbitals often changes a share by 10 to 60% of itself, and typically moves a centre by 0.1 eV, or by 0.3 for an early metal's d and 0.7 for a metal's p."}, "notes": ["Our DFT code projects the states on free atoms' orbitals, made orthogonal by Löwdin's method, and our own script averages over energy, so counts and shares are approximate.", "A shell's centre is the mean energy of the middle 80% of its filled states, over all its element's atoms, and its marks are the means around their 10% and 90% points. Its count includes its share of the bonds, so a formally empty shell has one too.", "Energies are from the Fermi level, and states are counted down to −12 eV, or −17 for P 3p. A shell may have gaps between its marks, so its centre is a mean and needn't be a level. Weight in a distant band can pull a mark far out, and the centre too.", "Densities of states are of both spins, and are converged to about 5%, except beside narrow peaks and in dips. Those at the Fermi level are averaged over about 0.1 eV, so beside a steep edge they take in its tail.", "The rest of the states lies in shells that aren't named, such as most elements' outer s, or in no orbital, as between the atoms. Most metals' empty p shells aren't projected on, so their neighbours' counts and shares take in part of that weight.", "The empty d shell of Sr is projected on for the shares, and not for the counts.", "The d shell of Sr is wide enough to take in part of the neighbours' states, so its weight at the Fermi level can be too high.", "These states are calculated without spin–orbit coupling, which would split Pt 5d."], "values": {"filled_shells": {"Pt 5d": {"electrons_per_atom": 9.1, "centre_eV": -3.61, "lower_mark_eV": -5.5, "upper_mark_eV": -1.7}, "P 3p": {"electrons_per_atom": 4.0, "centre_eV": -3.8, "lower_mark_eV": -7.1, "upper_mark_eV": -0.8}}, "states_at_the_fermi_level_per_eV_per_atom": 0.39, "mean_states_per_eV_per_atom_in_ranges_from_the_fermi_level": {"−1.5 to 0 eV": 0.42, "−0.3 to 0 eV": 0.44, "0 to 0.3 eV": 0.27, "0 to 1.5 eV": 0.25}, "shares_at_the_fermi_level_percent": {"P 3p": 46, "Pt 5d": 23, "Sr 4d": 23, "the rest": 8}, "states_at_the_fermi_level_per_eV_per_atom_of_its_element": {"Sr 4d": 0.27, "Pt 5d": 0.4, "P 3p": 0.41}}, "structure": {"cell": {"a": 11.285, "b": 4.194, "c": 8.231, "beta": 95.31}, "sites": [["Sr", "2a", 0, 0, 0], ["Sr", "4i", 0.3335, 0, 0.3305], ["Pt", "4i", 0.3896, 0, 0.7199], ["P", "4i", 0.0535, 0, 0.3883], ["P", "4i", 0.2768, 0, 0.943]], "relaxed_in": "r²SCAN", "starting_structure": "a calculated one from the Alexandria database"}, "ground_state": {"method": "r²SCAN", "program": "our DFT code", "energy_above_hull_meV_per_atom": 27, "magnetic_order": "none"}, "notes_on_the_results": {"notes": ["Within 1.5 eV of the Fermi level the density of states, per eV and atom and averaged over about 0.1 eV, is highest (0.65) at −1.40 eV. Within 1.5 eV of the Fermi level it is lowest (0.100) at +0.55 eV."]}, "run_times": {"this_property": ["Our DFT code, r²SCAN single point with density of states, 2 runs (9 atoms, 405 k-points, 2,312-point k-mesh for the density of states): 41 to 42 s each on 16 vCPUs (AMD EPYC).", "Of these, the runs added for the analysis of the shells (methods run: r²SCAN) used 11 vCPU-minutes.", "Of these, the runs added for the analysis of the Fermi level (methods run: r²SCAN) used 11 vCPU-minutes.", "A calculation may also rest on runs that weren't added for it."]}}